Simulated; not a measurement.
{"formula": "C4H10N8O6", "space_group": "P-1", "property": "effective masses", "method": {"name": "r²SCAN+rVV10 without spin–orbit coupling or phonons, as the bare bands' conductivity masses, averaged over each edge's carriers at 300 K", "program": "The DFT code and BoltzTraP2 26.3.1"}, "notes": ["A carrier's mass is the harmonic mean over directions.", "The distance to the next band is the least at one k-point, among the states within 0.1 eV of the edge.", "A density-of-states mass gives the effective density of states at 300 K, and can lie under the conductivity mass where a band isn't parabolic.", "Values are capped at 50 mₑ. A heavier mass is only rough, and the interpolation's noise can make it far too light.", "Coordinates of k are in the reciprocal axes of the conventional cell.", "The remaining notes are on the crystal's structure and ground state.", "In a crystal of molecules, the gap in r²SCAN+rVV10 was typically 35 to 45% narrower than by G₀W₀ in our tests."], "values": {"electron_mass_mₑ": 32, "electron_masses_by_direction_mₑ": {"along a": 11, "at 8° from the normal to the ac plane": "over 50", "at 4° from the normal to the ab plane": "over 50"}, "electron_density_of_states_mass_mₑ": 13, "effective_density_of_conduction_states_at_300_K_per_cm3": 1.2e+21, "conduction_bottom_at": "zone-boundary point k = (0.5, 0, 0)", "distance_to_the_next_conduction_band_eV": 0.04, "hole_mass_mₑ": 9.1, "hole_masses_by_direction_mₑ": {"at 10° from a": 7.5, "at 19° from the normal to the ac plane": 7.9, "at 20° from c": 14}, "hole_density_of_states_mass_mₑ": 5.9, "effective_density_of_valence_states_at_300_K_per_cm3": 3.6e+20, "valence_top_at": "zone-boundary point k = (0.5, 0, 0)", "distance_to_the_next_valence_band_eV": 0.1}, "structure": {"cell": {"a": 4.874, "b": 7.308, "c": 14.009, "alpha": 76.83, "beta": 81.82, "gamma": 82.66}, "sites": [["C", "2i", 0.064, 0.2558, 0.1367], ["C", "2i", 0.0805, 0.7417, 0.3401], ["C", "2i", 0.1068, 0.7337, 0.2365], ["C", "2i", 0.1686, 0.687, 0.4964], ["H", "2i", 0.1157, 0.6498, 0.7415], ["H", "2i", 0.1311, 0.6824, 0.9877], ["H", "2i", 0.2049, 0.1445, 0.4659], ["H", "2i", 0.2063, 0.2177, 0.2718], ["H", "2i", 0.2929, 0.1443, 0.0275], ["H", "2i", 0.2901, 0.5708, 0.8941], ["H", "2i", 0.4356, 0.0874, 0.1391], ["H", "2i", 0.4406, 0.5631, 0.3922], ["H", "2i", 0.4136, 0.9892, 0.6389], ["H", "2i", 0.4443, 0.785, 0.622], ["O", "2i", 0.0978, 0.1887, 0.9084], ["O", "2i", 0.2736, 0.6272, 0.5753], ["O", "2i", 0.2915, 0.0741, 0.7831], ["O", "2i", 0.3747, 0.631, 0.1049], ["O", "2i", 0.4465, 0.1193, 0.3674], ["O", "2i", 0.4937, 0.46, 0.7494], ["N", "2i", 0.0549, 0.2806, 0.2283], ["N", "2i", 0.0666, 0.197, 0.5187], ["N", "2i", 0.1002, 0.1731, 0.822], ["N", "2i", 0.1245, 0.1631, 0.6139], ["N", "2i", 0.1395, 0.665, 0.9176], ["N", "2i", 0.2636, 0.6493, 0.4054], ["N", "2i", 0.2762, 0.1487, 0.0996], ["N", "2i", 0.3353, 0.6323, 0.1943]], "relaxed_in": "r²SCAN+rVV10", "starting_structure": "a measured one from the Crystallography Open Database"}, "ground_state": {"method": "r²SCAN+rVV10", "program": "dft", "energy_above_hull_meV_per_atom": 311, "magnetic_order": "none"}, "notes_on_the_results": {"notes": ["Electrons, whose edge lies at the zone-boundary point k = (0.5, 0, 0): 11.0 mₑ along a, 330 at 8° from the normal to the ac plane and 1900 at 4° from the normal to the ab plane, with a harmonic mean of 31.8. Their density-of-states mass, with all bands and valleys, is 13.1 mₑ. At the edge's own wavevector, the next band lies 0.07 eV higher. Among the states within 0.1 eV of the edge, that vertical distance falls to about 0.04 eV.", "The remaining notes are on the crystal's structure and ground state.", "Its volume ends 5% smaller than in the measured structure from which it began. The calculation leaves out thermal and zero-point expansion."], "on_the_method": {"known_error": "We have no test on crystals of molecules or on bands as narrow as its electrons' and holes', whose masses depend strongly on the functional, and whose real carriers often hop as small polarons."}}, "run_times": {"this_property": ["r²SCAN+rVV10 single point with band energies, 4 runs (56 atoms, 24 k-points): from 16 s (bands at 68 k-points) to 61 s (bands at 320 k-points) on 16 vCPUs, summing to 2.8 min.", "BoltzTraP2, band interpolation and Boltzmann transport (56 atoms, 4 bands, 205 irreducible k-points): 3 s on 4 vCPUs (AMD EPYC).", "Together these used 44 vCPU-minutes."]}}